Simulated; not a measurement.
{"film": "Ru", "face": "Ru(0001)", "precursor": "RuO4", "co_reactants": ["HI", "H2"], "about": "A calculated cycle of thermal atomic layer deposition (ALD), in growth on one face of the film itself, so it says nothing of nucleation on another material. Its values are calculated, and use a measurement only where they say so. The precursor and the process may never have been tried, and volatility wasn't calculated. * marks an adsorbed species, (g) a gas and (s) a solid. Formulas show which atoms are joined, and no multiple bonds.", "caveat": "In rev-vdW-DF2's tests of this slab with Cl, CO and an adatom, a finer k-mesh than the energies' moved an energy of adsorption by up to 0.01 eV (0.5%), a wider cell (where the site was the same) by 0.01 eV (0.6%), and more held layers by 0.07 eV (3.3%), where the percentages are of those energies' mean size.", "series": ["Thermal ALD on Ru(0001) with HI and then H2, in which the metal's precursor changes", "Thermal ALD on Ru(0001) from RuO4, in which the co-reactant changes", "Thermal ALD from RuO4 and HI and then H2, in which the film or its face changes"], "conditions": "RuO4 at 10 Pa for 2 s, then HI at 100 Pa for 10 s, then H2 at 100 Pa for 10 s, each followed by 5 s in vacuum.", "method": {"slab": "The slab was cut from the crystal at rev-vdW-DF2's lattice (a = 2.711, c = 4.276 Å), and is 6.4 Å thick, with its lowest 50% of atoms held.", "dft": "Plane-wave PAW DFT in our DFT code. Each adsorbed fragment and each step was calculated alone on a slab about 11 to 14 Å wide. Learned potentials proposed poses and paths, and rev-vdW-DF2 gave the structures and the adsorbates' harmonic vibrations. r²SCAN+rVV10, optB88-vdW and RPBE are single points on those. optB88-vdW is close kin to rev-vdW-DF2, so their agreement shows little. RPBE has no dispersion, and can leave a molecule unbound on those structures, which acts as a false barrier to its landing, so its kinetics means little for bulky precursors.", "network": "The steps were listed by rule: the loss of each ligand, the scissions of small fragments, chosen transfers of H and of ligands, and the ways to volatile products. A step outside that list may be faster. A metal complex or silane that any of our cycles doses is taken only in the pose in which it lands, even where a step makes it on the face. Some have a form that is lower by 0.2 to about 2 eV, so such a step can be far too slow.", "rates": "Harmonic transition-state theory, on the adsorbates' own modes less a saddle's lowest, with those under 50 cm⁻¹ raised to that, and ideal gases with their full entropy. There's no tunnelling, and equivalent paths count once. Diffusion and a molecule's landing in its adsorbed state are assumed to have no barrier. An atom joins or leaves a solid, with no barrier, as a bare adatom. On a flat face a lone one usually lies well above the solid, so the last ligand may leave more easily at a real step or island. A metal atom can also do so with one of the face's O, as at a kink, and in a further run with one halogen. Either can give etching, which may or may not be real. Where DFT's layers of a compound film's own elements, or of Al or Zn, gather into islands, atoms also pass straight between those and the solids, which can speed etching as well as growth, though a step's values are a lone adatom's. Other atoms first have to leave theirs.", "simulation": "Our own mean-field rate equations, with 15 sites a nm² and nothing fitted to measurements, ran from the clean face for up to 100 cycles. Residues can go on building up for thousands, so even a growth that isn't marked as still changing may later fall, or stop. By-products never return, one with a metal, Si or B but no C or H leaves no faster than its vapour pressure in that functional allows (where it isn't also a reactant, and the calculated solids and 100 Pa of O2 can make it up; RPBE's is often many powers of ten above the others', and can give false etching), and the face keeps its structure. In a cycle, residues stay on top and block the face, and a solid that their chemical potentials favour is only noted. The precursor was also run by itself, on the steps that all its cycles on this face share, and once more with its metal's carbides, nitrides, oxides and phosphides free to grow and one atomic layer of the film within reach. Any carbon of its own can also become graphite, with no barrier, in a third such run, and in no other. In those three its own O, and its N except on a nitride, are crowded as its other fragments are. No other solid has a surface of its own, so the model can miss the growth of an oxide that ends a real window. The cycles ended sooner only where they repeated exactly, or were very slow to integrate. Any others are marked as still changing if their deposit varied by over 5% plus 0.005 atoms a nm² in the last 30, unless they swing. A swing's mean can depend on the time steps. Bare foreign adatoms that are under 1e-20 a site name no solid, unless the face also holds islands of them, or bare carbon chains.", "crowding": "A fragment's binding weakens as in DFT's layers of it, or of one with the same two or more atoms other than H, and steeply beyond the densest, which a small cell can make too sharp for a large ligand. Any other, and NH3, is raised by the layer's spreading pressure times its van der Waals footprint, and if it's volatile by at most its binding. Any attraction in DFT's layers is left out, unless single atoms gather into islands. A gas with a calculated vapour pressure counts as volatile above 1e-4 Pa, a sharp switch that can itself start or stop the growth. Only this cycle's own layers lend their curves, so another cycle on this face may crowd the same fragment differently. A molecule that may lie on top of the layer takes almost no room, so one that evaporates slowly can pile up past a layer. A metal complex's saddle is raised as its reactants are, and any other by the mean of its two sides. There are no hydrogen bonds between unlike species, so NH3 and H2O are hindered too much. In 5678 of our rev-vdW-DF2 calculations of a fragment or a saddle in a layer of another, made after this rule was chosen, the mean rise was 0.52 eV, and 0.80 eV by this rule, whose mean error was 0.50 eV (77% of the rises' mean size). 40% of those layers were of O, CO, Cl or F, and 75% on pure metals. A full layer can jam, since a step's products need their whole size in it, which can give a false lack of growth. Growth can be very sensitive to those sizes: making one residue 7% smaller cut one cycle's a hundredfold, and giving fragments that differ only in H their own sizes, in place of one, moved some onsets by over 200 K, in several functionals alike. The model also assumes that H crowds only H, that bare metal atoms crowd only each other, that a co-reactant's own O, N, halogen, Si, B, Al or Zn species crowd only each other (but for O beside a halide or oxide precursor), and that all the rest crowd each other. In DFT's layers those groups do crowd each other. The assumption stands in for a real layer's defects and for reactions on top of it, so the groups' amounts can add up to more than a real face holds. One further run has a single group."}, "checks_against_measurements": ["This model missed our pass mark against published processes (70% of each outcome right, and temperatures within 50 K, better than guessing their median and 75% in order). So did an earlier version, whose cases guided its changes. It ran at its own doses, on flat faces, and is fitted to no case, but wasn't built blind to any. Growth counted, self-limited or not, at any temperature that the paper tried, unless one foreign solid stayed favoured. The figures are rev-vdW-DF2's. Its new cases are too few for a pass. Of 6 processes that grew the metal, it grew it in 3, but all of those are just old cases with one more dose. In 6 that grew an oxide or a nitride, it grew no metal, but nothing else either. For 7 precursors, its temperatures of decomposition were a mean 219 K from the published ones (42% of the absolute temperature; +162 K with its sign), or 120 K (23%; +40 K) if their carbon can become graphite, against 85 K for guessing their median. Many of the published ones are only upper bounds, and one is disputed. On the old cases, which are no test of the changes, it grew the metal in 19 of the 24 that did (RPBE in 4, and rev-vdW-DF2 in 2 if every adsorbate crowds every other), and wrongly in 3 of the 11 that didn't. It was off by 78 K (16%; +58 K) in 18 lowest reported temperatures of growth, against 47 K for guessing, and by 267 K (50%; +255 K) in 8 of decomposition, or 126 K (24%; +37 K) with graphite, against 86 K. Temperatures outside 50 to 650 °C count as those ends, and without graphite 9 of the 15 precursors didn't decompose below 650 °C. Most of the processes that grew the metal burn the ligands of Ru, Rh or Ir, and none confirms the model's growth from a chloride, or of a silicide or an aluminide.", "Against the tabulated enthalpies of 26 whole reactions of 12 precursors (halides, carbonyls and RuO₄), for each molecule of precursor, the mean absolute error was 1.57 eV (47% of the mean size) in rev-vdW-DF2, 1.59 (47%) in r²SCAN+rVV10, 1.94 (57%) in optB88-vdW and 1.76 (52%) in RPBE. Every one was too far uphill in every method, so the methods' spread doesn't show this error. VASP repeated three of them in all but RPBE, and was a further 0.05 to 0.36 eV uphill (2% to 13% of the error). In rev-vdW-DF2, 93 differences between them of over 0.3 eV (5.1 on average) were 15% off, and 95% had the right sign. So rev-vdW-DF2 missed our pass mark (0.5 eV and 15%). For 3 that burn two precursors' ligands, the mean absolute error was 5.53 eV (8.9% of the mean size) in rev-vdW-DF2, 4.46 (7.1%) in r²SCAN+rVV10, 5.67 (9.1%) in optB88-vdW and 4.88 (7.8%) in RPBE. So rev-vdW-DF2 missed our pass mark (the same).", "Against 15 barriers of small molecules on Ru, Rh, Ir and NiAl, derived from measurements (three are those of functionals that match molecular beams, one of them RPBE), the mean absolute error was 0.41 eV (46% of the mean size) in rev-vdW-DF2, 0.50 (55%) in r²SCAN+rVV10, 0.35 (39%) in optB88-vdW and 0.16 (18%) in RPBE. On average rev-vdW-DF2 put the 7 from the gas 0.56 eV (77%) too low, the 5 splittings on the surface 0.29 eV (31%) too low and the 3 recombinations 0.28 eV (22%) too high. In rev-vdW-DF2, 29 differences between them of over 0.2 eV (0.87 on average) were 58% off, and 86% had the right sign. So rev-vdW-DF2 missed our pass mark (0.2 eV and 25%, with differences under 50% off and 85% right in sign). RPBE met it. Trends between faces are barely tested. No measured case had a halogen, a precursor or a large ligand, or was on Mo or a silicide.", "Against 9 binding energies of H, O and small molecules on Ru, Rh and Ir, derived from measurements, the mean absolute error was 0.33 eV (29% of the mean size) in rev-vdW-DF2, 0.49 (43%) in r²SCAN+rVV10, 0.33 (29%) in optB88-vdW and 0.29 (25%) in RPBE. In rev-vdW-DF2, all of them were too strong. RPBE's error is mostly that of NH₃ and two alkanes, which it binds too weakly or not at all. In rev-vdW-DF2, 7 differences between them of over 0.2 eV (0.61 on average) were 25% off, and 100% had the right sign. So rev-vdW-DF2 missed our pass mark (0.2 eV and 25%, with differences under 50% off and 85% right in sign). Trends between faces are barely tested. No measured case had a halogen, a precursor or a large ligand, or was on Mo or a compound."], "this_network": {"fragments": 20, "steps": {"with a saddle": 23, "with no saddle on their lowest proposed path": 1, "with an estimated top": 1, "dropped, since a fragment of theirs falls apart by itself": 1}, "layers": 4}, "how_steps_are_given": "Each functional's list is the reaction energy and the barrier (electronic, in eV), and log10 of the rate constant per second at 200, 300 and 400 °C. All are for the bare face, and count from reactants that lie apart, so crowding changes them. A rate is the constant times each reactant's coverage, and a landing's is for one site at its dose's pressure. The bonds and the prefactor are rev-vdW-DF2's, and the prefactor goes with the electronic barrier at 300 °C. The lists of fastest steps rank only scissions, chosen transfers and desorption, and not additions or most other reverse steps, which may be faster.", "cycle": {"simulation": "rev-vdW-DF2's at 275 °C", "outcome": "self-limited growth", "its last cycle's balance for each Ru atom, to two figures, without traces but with side reactions, which an endless supply of gas can make huge": "RuO4(g) + 15 HI(g) → Ru(s) + 3.4 H2(g) + 7.3 I2(g) + 4 H2O(g)", "doubt": "For its gases to leave at 275 °C, the model's crowding has to weaken their binding: I2's by at least 3.2 eV. On a real face they may stay, or react in another way.", "route": "One closed route along that cycle's net flows, for one unit of Ru. Others run beside it, so its net reaction needn't be the balance. On balance this route takes up no HI.", "net": {"reaction": "RuO4(g) + 4 H2(g) → Ru(s) + 4 H2O(g)", "electronic energy, and free energy at 200, 300 and 400 °C with each gas at 1 bar, in eV": {"rev-vdW-DF2": [-6.41, -5.45, -5.4, -5.34], "r²SCAN+rVV10": [-7.19, -6.22, -6.18, -6.12], "optB88-vdW": [-6.09, -5.13, -5.08, -5.02], "RPBE": [-5.98, -5.02, -4.97, -4.91]}, "agreement": "The functionals agree on the sign at 300 °C, where they differ by up to 1.21 eV, or 22% of its mean size.", "by_other_methods": {"about": "Enthalpy at 298 K, partly from measurement. The gases and the solid's free atoms are in each method, in Gaussians, with rev-vdW-DF2's vibrations. The atoms condense by their elements' measured enthalpies of sublimation (CRC Handbook, 2000), and a compound forms from its elements in rev-vdW-DF2. It has no spin–orbit coupling, whose lowering of a heavy atom would put deposition further downhill. No rate or simulation uses it. Against the tabulated enthalpies of 12 reductions of gaseous halides and oxides by H₂, the mean absolute error was 0.46 eV (20% of the mean size) in ωB97M-V, 0.55 (23%) in ωB97M(2) and 0.35 (15%) in CCSD(T). So ωB97M-V missed our pass mark (0.5 eV and 15%). On the 26 reactions by which the slabs' methods were checked, the mean absolute error was 0.72 eV (21% of the mean size) in ωB97M-V, 0.85 (25%) in ωB97M(2) and 0.32 (9.4%) in CCSD(T). On the 3 that burn ligands, the mean absolute error was 1.68 eV (2.7% of the mean size) in ωB97M-V, 1.68 (2.7%) in ωB97M(2) and 0.32 (2.1%) in CCSD(T) (on the 1 that gave a value). No scored case had Rh or Ir.", "enthalpy_at_25_°C_eV": {"CCSD(T)": -7.99, "ωB97M-V": -9.75, "ωB97M(2)": -7.31}}}, "doses": [{"dose": "RuO4", "sum": "RuO4(g) → Ru(s) + 4 O*", "steps": [{"step": "RuO4(g) → RuO4*", "rev-vdW-DF2": [-4.7, 0.0, 3.8, 3.8, 3.7], "r²SCAN+rVV10": [-5.44, 0.0, 3.8, 3.8, 3.7], "optB88-vdW": [-4.7, 0.0, 3.8, 3.8, 3.7], "RPBE": [-2.85, 0.0, 3.8, 3.8, 3.7]}, {"step": "RuO4* → RuO3* + O*, with no saddle by assumption", "note": "Many starts of RuO4* fell apart as they relaxed on the learned potential PET-MAD, so the simulation lets it split and rejoin with no saddle, beside any path that has one. DFT didn't test that.", "reaction_energy_eV": {"rev-vdW-DF2": -1.22, "r²SCAN+rVV10": -1.35, "optB88-vdW": -1.2, "RPBE": -1.35}}, {"step": "RuO3* → RuO2* + O*", "rev-vdW-DF2": [-0.76, 0.35, 9.2, 9.8, 10.3], "r²SCAN+rVV10": [-0.84, 0.37, 9.0, 9.7, 10.1], "optB88-vdW": [-0.76, 0.34, 9.2, 9.9, 10.3], "RPBE": [-0.4, 0.48, 7.8, 8.7, 9.3], "bonds_at_the_saddle": "Ru–O 2.14 Å", "log10_prefactor": 12.9}, {"step": "RuO2* → RuO* + O*", "rev-vdW-DF2": [-0.41, 0.2, 10.8, 11.2, 11.4], "r²SCAN+rVV10": [-0.41, 0.19, 10.9, 11.3, 11.5], "optB88-vdW": [-0.41, 0.2, 10.8, 11.2, 11.5], "RPBE": [-0.72, 0.21, 10.7, 11.1, 11.4], "bonds_at_the_saddle": "Ru–O 2.40 Å", "log10_prefactor": 13.0}, {"step": "RuO* → Ru(s) + O*, as at a kink, with no saddle by assumption", "reaction_energy_eV": {"rev-vdW-DF2": -1.85, "r²SCAN+rVV10": -2.03, "optB88-vdW": -1.77, "RPBE": -1.39}}]}, {"dose": "H2", "sum": "4 H2(g) + 4 O* → 4 H2O(g)", "steps": [{"step": "H2(g) → H2*", "times": "4", "rev-vdW-DF2": [-0.52, 0.0, 5.8, 5.7, 5.7], "r²SCAN+rVV10": [-0.69, 0.0, 5.8, 5.7, 5.7], "optB88-vdW": [-0.44, 0.0, 5.8, 5.7, 5.7], "RPBE": [-0.28, 0.0, 5.8, 5.7, 5.7]}, {"step": "H2* → 2 H*, with no saddle by assumption", "times": "4", "note": "Many starts of H2* fell apart as they relaxed on the learned potential PET-MAD, so the simulation lets it split and rejoin with no saddle, beside any path that has one. DFT didn't test that.", "reaction_energy_eV": {"rev-vdW-DF2": -0.71, "r²SCAN+rVV10": -0.77, "optB88-vdW": -0.67, "RPBE": -0.66}}, {"step": "H* + O* → OH*", "times": "8", "rev-vdW-DF2": [0.73, 1.64, -3.7, -0.7, 1.5], "r²SCAN+rVV10": [0.81, 1.77, -5.1, -1.8, 0.5], "optB88-vdW": [0.7, 1.64, -3.7, -0.7, 1.5], "RPBE": [0.67, 1.62, -3.5, -0.5, 1.6], "bonds_at_the_saddle": "O–H 1.33 Å", "log10_prefactor": 13.8}, {"step": "2 OH* → H2O* + O*", "times": "4", "rev-vdW-DF2": [-0.2, 0.33, 9.9, 10.3, 10.6], "r²SCAN+rVV10": [-0.18, 0.43, 8.9, 9.5, 10.0], "optB88-vdW": [-0.21, 0.33, 9.9, 10.4, 10.7], "RPBE": [-0.39, 0.18, 11.5, 11.7, 11.8], "bonds_at_the_saddle": "O–H 1.30 Å, H–O 1.16 Å", "log10_prefactor": 13.3}, {"step": "H2O* → H2O(g)", "times": "4", "rev-vdW-DF2": [0.61, 0.61, 9.0, 9.9, 10.6], "r²SCAN+rVV10": [0.74, 0.74, 7.6, 8.8, 9.6], "optB88-vdW": [0.61, 0.61, 9.0, 10.0, 10.6], "RPBE": [0.17, 0.17, 13.0, 13.1, 13.1], "log10_prefactor": 15.3}]}]}, "competing_reactions": {"fastest_steps_of_each_reactant_and_ligand": {"RuO4*": [{"step": "RuO4* → RuO3* + O*, with no saddle by assumption", "values": "as above"}, {"step": "RuO4* → RuO3* + O*", "note": "In DFT further bonds parted beyond its top.", "rev-vdW-DF2": [-1.22, 0.13, 10.3, 10.6, 10.7], "r²SCAN+rVV10": [-1.35, 0.08, 10.8, 11.0, 11.1], "optB88-vdW": [-1.2, 0.14, 10.1, 10.4, 10.6], "RPBE": [-1.35, 0.22, 9.3, 9.7, 10.0], "bonds_at_the_saddle": "Ru–O 2.11 Å", "log10_prefactor": 11.7}, {"step": "RuO4* → RuO4(g)", "rev-vdW-DF2": [4.7, 4.7, -33.4, -24.8, -18.8], "r²SCAN+rVV10": [5.44, 5.44, -41.3, -31.3, -24.3], "optB88-vdW": [4.7, 4.7, -33.4, -24.8, -18.8], "RPBE": [2.85, 2.85, -13.8, -8.6, -5.0], "log10_prefactor": 16.5}], "HI*": [{"step": "HI* → H* + I*", "note": "Its top isn't a converged saddle, but is held where a learned potential's was.", "rev-vdW-DF2": [-2.42, 0.0, 12.5, 12.5, 12.5], "r²SCAN+rVV10": [-2.64, 0.0, 12.5, 12.5, 12.5], "optB88-vdW": [-2.32, 0.0, 12.4, 12.4, 12.4], "RPBE": [-2.24, 0.02, 12.3, 12.3, 12.3], "log10_prefactor": 12.5}, {"step": "HI* + O* → OH* + I*", "rev-vdW-DF2": [-1.69, 0.02, 12.2, 12.2, 12.2], "r²SCAN+rVV10": [-1.84, 0.02, 12.1, 12.1, 12.1], "optB88-vdW": [-1.62, 0.02, 12.2, 12.2, 12.2], "RPBE": [-1.57, 0.07, 11.6, 11.7, 11.8], "bonds_at_the_saddle": "I–H 1.71 Å, H–O 1.71 Å", "log10_prefactor": 12.3}, {"step": "HI* → HI(g)", "rev-vdW-DF2": [0.78, 0.78, 6.7, 8.0, 8.9], "r²SCAN+rVV10": [0.9, 0.9, 5.5, 7.0, 8.1], "optB88-vdW": [0.77, 0.77, 6.8, 8.1, 9.0], "RPBE": [0.17, 0.17, 13.0, 13.1, 13.1], "log10_prefactor": 14.9}], "H2*": [{"step": "H2* → 2 H*", "rev-vdW-DF2": [-0.71, 0.04, 13.0, 13.1, 13.1], "r²SCAN+rVV10": [-0.77, 0.02, 13.0, 13.1, 13.1], "optB88-vdW": [-0.67, 0.05, 13.0, 13.1, 13.1], "RPBE": [-0.66, 0.04, 13.0, 13.1, 13.1], "bonds_at_the_saddle": "H–H 1.18 Å", "log10_prefactor": 13.4}, {"step": "H2* → H2(g)", "rev-vdW-DF2": [0.52, 0.52, 9.1, 9.9, 10.5], "r²SCAN+rVV10": [0.69, 0.69, 7.3, 8.5, 9.3], "optB88-vdW": [0.44, 0.44, 9.9, 10.6, 11.1], "RPBE": [0.28, 0.28, 11.6, 12.0, 12.3], "log10_prefactor": 14.5}, {"step": "H2* + O* → OH* + H*", "rev-vdW-DF2": [0.02, 1.13, 1.0, 3.0, 4.4], "r²SCAN+rVV10": [0.04, 1.28, -0.6, 1.7, 3.3], "optB88-vdW": [0.03, 1.12, 1.1, 3.1, 4.5], "RPBE": [0.01, 1.08, 1.5, 3.4, 4.8], "bonds_at_the_saddle": "H–H 1.00 Å, H–O 1.37 Å", "log10_prefactor": 13.0}]}, "the_precursor_alone": {"about": "One dose and purge of the precursor on the clean face at 400 °C, in rev-vdW-DF2's simulation.", "gases_given_off_less_taken_up_per_nm2": {"RuO4(g)": -3.5, "RuO3(g)": 0.018}, "left_on_each_nm2": {"O*": 14}, "one_of_its_routes": "RuO4(g) → Ru(s) + 4 O*", "steps": [{"step": "RuO4(g) → RuO4*", "values": "as above"}, {"step": "RuO4* → RuO3* + O*, with no saddle by assumption", "values": "as above"}, {"step": "RuO3* → RuO2* + O*", "values": "as above"}, {"step": "RuO2* → RuO* + O*", "values": "as above"}, {"step": "RuO* → Ru(s) + O*, as at a kink, with no saddle by assumption", "values": "as above"}]}, "by_thermodynamics": {"about": "Each reactant's most favourable overall reaction by itself or with the film, whatever its rate, among the calculated solids and this network's gases, by rev-vdW-DF2's free energy at 300 °C.", "RuO4": {"reaction": "Ru(s) + RuO4(g) → 2 RuO2(s)", "electronic energy, and free energy at 200, 300 and 400 °C with each gas at 1 bar, in eV": {"rev-vdW-DF2": [-3.74, -2.61, -2.39, -2.17], "r²SCAN+rVV10": [-4.71, -3.58, -3.36, -3.14], "optB88-vdW": [-4.13, -3.0, -2.77, -2.55], "RPBE": [-1.54, -0.41, -0.18, 0.04]}, "agreement": "The functionals agree on the sign at 300 °C, where they differ by up to 3.18 eV, or 146% of its mean size."}, "HI": "none", "H2": "none"}, "decomposition_in_the_gas": {"method": "Single points in Gaussian bases in our DFT code, on PBE0-D3(BJ) structures, for the single steps that a search with the learned potential OrbMol-v2 found likeliest. Saddles have transition-state theory's rates, and bonds that break without one a ceiling, from rejoining at every collision. The rates are for 10 Pa of the vapour in 100 Pa of N2, and are forward ones alone, so less is lost where the products rejoin. Surfaces, chains and routes of several steps aren't counted, and can be far faster. Against 5 measured rates of silanes' and aluminium alkyls' eliminations at high pressure, the rates were off by a mean factor of 18.1 in ωB97M-V, 19.8 in PBE0-D3(BJ) and 86.0 in r²SCAN-D4. As free-energy barriers, in ωB97M-V, 8 differences between them of over 0.2 eV (0.68 on average) were 29% off, and 100% had the right sign. So ωB97M-V missed our pass mark (tenfold, with differences under 50% off and 85% right in sign). No transition metal's rate was checked, nor the slowing at low pressure. These rates aren't in the simulation.", "RuO4": {"fastest_at_400_°C": "RuO4 → RuO3 + O", "doubts": ["Some of these results are doubtful; see the notes after them."], "log10 of a ceiling on the calculated channels' forward rate per second at 200, 300 and 400 °C": {"ωB97M-V": [-20.2, -14.3, -10.3], "PBE0-D3(BJ)": [-25.2, -18.4, -13.7], "r²SCAN-D4": [-33.4, -25.1, -19.3], "ωB97M(2)": [-27.5, -20.3, -15.3], "CCSD(T)": [-25.0, -18.2, -13.6]}, "notes_on_the_results": {"doubts": ["The total lacks RuO4 → RuO2 + O2, which has no rate but may be faster."]}}, "HI": {"fastest_at_400_°C": "HI → H + I", "log10 of a ceiling on the calculated channels' forward rate per second at 200, 300 and 400 °C": {"ωB97M-V": [-24.1, -18.8, -15.0], "PBE0-D3(BJ)": [-24.3, -18.9, -15.1], "r²SCAN-D4": [-24.6, -19.2, -15.3], "ωB97M(2)": [-24.9, -19.4, -15.6], "CCSD(T)": [-25.1, -19.6, -15.7]}}, "H2": {"fastest_at_400_°C": "H2 → 2 H", "log10 of a ceiling on the calculated channels' forward rate per second at 200, 300 and 400 °C": {"ωB97M-V": [-39.8, -31.6, -25.8], "PBE0-D3(BJ)": [-38.0, -30.1, -24.5], "r²SCAN-D4": [-39.4, -31.3, -25.6], "ωB97M(2)": [-39.8, -31.6, -25.8], "CCSD(T)": [-40.2, -31.9, -26.1]}}}}, "simulated_growth": {"about": "Simulated every 25 °C. Growth is the metal's atoms a nm² in the last cycle, and counts from 0.15. It's unlimited, as in chemical vapour deposition, if it's over 30 or if a dose of the precursor by itself still deposits over a quarter as much after 200 to 1,900 s of it, on the shared steps, which lack any traps or routes that this cycle's add. That deposit may then still be changing, by tenfold or more. What one reactant deposits otherwise is named at about that share, and etching is a net loss of the metal. Such rates assume an endless supply of gas. Self-limited growth needn't be saturated, since the cycle may clear the residues that stop a reactant by itself. A window is where growth is self-limited, the metal's share of the deposit is within 9 at.% of the film's, the precursor doesn't go on depositing with its residues, and no foreign solid is named. One is named only if it's favoured at the end of every dose (in unlimited growth, of the precursor's), among the elements and the incomplete set of compounds, nearly all binary, that were calculated. The face also has to hold over one atom a nm² of each of its foreign elements, even if only in whole ligands, so a solid may be favoured within a window too. Of several, the one that gains most for each of its atoms is named, though another may be more stable. All four functionals put every checked deposition from a halide, a carbonyl or RuO4 too far uphill, by about half of its enthalpy's mean size, so a lack of growth, or etching, may be false even where they agree.", "doubt": "RuO3 leaves as fast as its vapour pressure in the model allows at 425 to 650 °C in rev-vdW-DF2; 625 to 650 °C in r²SCAN+rVV10; 450 to 650 °C in optB88-vdW. That rate is an upper bound, and the pressure can be several powers of ten off, so any etching, onset or end of growth there is unsure.", "rev-vdW-DF2": {"outcomes": {"50 to 100 °C": "no growth of Ru", "125 to 650 °C": "self-limited growth"}, "°C": [100, 150, 200, 250, 300, 350, 400], "Ru in a cycle": [0.1, 0.91, 2.2, 2.5, 2.6, 2.7, 2.9], "Ru from the precursor alone": [0.013, 0, 0, 0, 0, 0, 0], "at_100_°C_where_the_cycles_give_no_growth": {"left_on_each_nm2": {"O*": 14, "I*": 6.9, "H*": 3.7}, "most_limiting_step": "HI* + O* → OH* + I*, in the dose and purge of HI. Its barrier on the bare face is 0.02 eV. Made ten times faster both ways, it raises the growth a few cycles later from 0.1 to 0.55, the most of 9 tried that pile up no residue. Over the last 20 of 200 more cycles the mean growth is 0.55 with that haste, and 0.1 without."}}, "r²SCAN+rVV10": {"outcomes": {"50 °C": "no growth of Ru, with solid RuO2 favoured", "75 °C": "no growth of Ru", "100 to 600 °C": "self-limited growth", "625 °C": "self-limited growth; the precursor by itself deposits more if its residues can form RuO2", "650 °C": "unlimited growth, with solid RuO2 favoured; the precursor by itself deposits more if its residues can form RuO2"}, "°C": [100, 150, 200, 250, 300, 350, 400], "Ru in a cycle": [0.65, 0.43, 1.7, 2.6, 2.6, 3.0, 3.2], "Ru from the precursor alone": [0, 0.0074, 0.016, 0.0093, 0, 0, 0], "at_75_°C_where_the_cycles_give_no_growth": {"left_on_each_nm2": {"H*": 13, "I*": 6.9, "RuO4*": 2.8, "RuO3*": 1.9}, "most_limiting_step": "RuO4* + H* → RuO3(OH)*, in the dose and purge of H2. Its barrier on the bare face is 0.84 eV. Made ten times faster both ways, it raises the growth a few cycles later from 0.12 to 0.24, the most of 7 tried that pile up no residue. Over the last 20 of 200 more cycles the mean growth is 0.24 with that haste, and 0.12 without."}}, "optB88-vdW": {"outcomes": {"50 to 75 °C": "no growth of Ru, with solid RuO2 favoured", "100 °C": "self-limited growth, with solid RuO2 favoured", "125 to 625 °C": "self-limited growth", "650 °C": "self-limited growth; the precursor by itself deposits more if its residues can form RuO2"}, "°C": [100, 150, 200, 250, 300, 350, 400], "Ru in a cycle": [0.28, 1.4, 2.3, 2.5, 2.5, 2.6, 2.7], "Ru from the precursor alone": [0.0052, 0, 0, 0, 0, 0, 0], "at_75_°C_where_the_cycles_give_no_growth": {"left_on_each_nm2": {"I*": 6.9, "H*": 2.9, "O*": 2.0, "RuO3*": 1.9}, "most_limiting_step": "RuO4* + H* → RuO3(OH)*, in the dose and purge of H2. Its barrier on the bare face is 0.85 eV. Made ten times faster both ways, it raises the growth a few cycles later from 0.092 to 0.63, the most of 9 tried that pile up no residue. Over the last 20 of 200 more cycles the mean growth is 0.63 with that haste, and 0.092 without."}}, "RPBE": {"outcomes": {"50 to 125 °C": "no growth of Ru", "150 to 400 °C": "self-limited growth", "425 to 650 °C": "etching"}, "°C": [100, 150, 200, 250, 300, 350, 400], "Ru in a cycle": [0.017, 0.17, 1.0, 1.8, 1.8, 1.5, 0.16], "Ru from the precursor alone": [0, 0, 0, 0, 0, -0.19, -1.5], "at_125_°C_where_the_cycles_give_no_growth": {"left_on_each_nm2": {"O*": 11, "I*": 5.0}, "most_limiting_step": "HI* + O* → OH* + I*, in the dose and purge of HI. Its barrier on the bare face is 0.07 eV. Made ten times faster both ways, it raises the growth a few cycles later from 0.053 to 0.33, the most of 10 tried that pile up no residue. Over the last 20 of 200 more cycles the mean growth is 0.33 with that haste, and 0.053 without."}}, "rev-vdW-DF2, if every adsorbate crowds every other": {"50 to 150 °C": "no growth of Ru, with solid RuO2 favoured", "175 to 650 °C": "self-limited growth"}, "rev-vdW-DF2, if a metal atom can join or leave the film with one halogen, as at a kink": {"50 to 100 °C": "no growth of Ru", "125 to 650 °C": "self-limited growth"}}, "one_simulated_cycle": {"about": "Cycle 3 of rev-vdW-DF2's simulation at 275 °C, on each nm². Only the largest amounts are given.", "doses": [{"dose": "RuO4", "gases_given_off_less_taken_up": {"RuO4(g)": -2.5}, "left_after_its_purge": {"O*": 14, "I*": 6.9}}, {"dose": "HI", "gases_given_off_less_taken_up": {"HI(g)": -37, "I2(g)": 18, "H2(g)": 9.6, "H2O(g)": 8.9, "I(g)": 0.0051}, "left_after_its_purge": {"I*": 6.9, "O*": 4.9}}, {"dose": "H2", "gases_given_off_less_taken_up": {"H2(g)": -1.1, "H2O(g)": 1.1}, "left_after_its_purge": {"I*": 6.9, "O*": 3.8}}]}, "simulated_window_up_to_400_°C": {"rev-vdW-DF2": "125 to 400 °C", "r²SCAN+rVV10": "100 to 400 °C", "optB88-vdW": "125 to 400 °C", "RPBE": "150 to 400 °C", "agreement": "All have one, and share 150 to 400 °C.", "rev-vdW-DF2, if every adsorbate crowds every other": "175 to 400 °C", "rev-vdW-DF2, if a metal atom can join or leave the film with one halogen, as at a kink": "125 to 400 °C", "caveat": "Within rev-vdW-DF2's window, a long dose of the precursor by itself favours solid RuO2. It might go on decomposing on that solid, which the model can't show, so a real window may end far lower.", "solids_within_a_cycle": "At 275 °C rev-vdW-DF2 favours solid RuO2 after RuO4, by 0.18 eV an atom. The model keeps such atoms on top, for another dose to remove, so a real film may be less pure, or that solid.", "self-limited growth, without the window's other conditions": {"rev-vdW-DF2": "125 to 400 °C", "r²SCAN+rVV10": "100 to 400 °C", "optB88-vdW": "100 to 400 °C", "RPBE": "150 to 400 °C"}}}